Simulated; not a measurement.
{"formula": "V6O13", "space_group": "C2/m", "property": "relaxed structure and ground state", "method": {"name": "RPBE", "program": "dft", "in_general": "The crystal is relaxed with density functional theory in a plane-wave PAW code, using RPBE, a GGA functional, with spin. DFT starts from a learned potential's guess (PET-MAD or PET-OMat) where that lies near the starting structure, and from the starting structure too where the guess goes far. A few collinear magnetic orders are tried wherever a moment survives, and the relaxation keeps the starting symmetry unless such an order lowers it. All this is at 0 K, for perfectly ordered crystals, without zero-point energy, spin–orbit coupling, a Hubbard U or long-range dispersion forces.", "caveats": ["The ground state's runs didn't search the filling of the open d or f shell, so a state of lower energy, perhaps with a gap, may have been missed."]}, "caution": "Some of these results are doubtful; see the notes after them.", "values": {"volume_Å3_per_atom": 14.2, "density_g_per_cm3": 3.16, "formation_energy_eV_per_atom": -2.209, "band_gap_eV": 0.0, "magnetic_order": "ferromagnetic", "net_spin_moment_μB_per_formula_unit": 4.0, "largest_atomic_spin_moment_μB": 0.81}, "structure": {"cell": {"a": 11.862, "b": 3.654, "c": 12.608, "beta": 99.21}, "sites": [["V", "4i", 0.0964, 0, 0.7043], ["V", "4i", 0.1471, 0, -0.0002], ["V", "4i", 0.1971, 0, 0.2956], ["O", "2a", 0, 0, 0], ["O", "4i", 0.0571, 0, 0.3367], ["O", "4i", 0.1163, 0, 0.8368], ["O", "4i", 0.1718, 0, 0.1633], ["O", "4i", 0.2607, 0, 0.6678], ["O", "4i", 0.3215, 0, 1], ["O", "4i", 0.3735, 0, 0.3315]], "relaxed_in": "RPBE", "starting_structure": "a measured one from the Crystallography Open Database", "before_relaxation": {"space_group": "C2/m", "cell": {"a": 11.922, "b": 3.68, "c": 10.138, "beta": 100.87}, "sites": [["V", "4i", 0.0874, 0, 0.6369], ["V", "4i", 0.1482, 0, 0.0004], ["V", "4i", 0.2132, 0, 0.3651], ["O", "2a", 0, 0, 0], ["O", "4i", 0.0626, 0, 0.4086], ["O", "4i", 0.114, 0, 0.8031], ["O", "4i", 0.1782, 0, 0.2006], ["O", "4i", 0.251, 0, 0.5923], ["O", "4i", 0.3212, 0, 0.9948], ["O", "4i", 0.3819, 0, 0.3878]]}}, "measured": ["Measured at an unlisted temperature: a = 11.922 Å, b = 3.680 Å, c = 10.138 Å and β = 100.87° (Dernier, Materials Research Bulletin 9, 955, 1974; COD 1542187). The relaxed volume is 23.5% larger. In the measured cell, the relaxed fractional coordinates put the farthest atom 0.75 Å from its measured place."], "notes_on_the_results": {"notes": ["Relaxed V₆O₁₃: space group C2/m, 19 atoms in the primitive cell, 14.20 Å³ per atom, 3.16 g/cm³", "Neighbours: V1 and V3 have 5 O at 1.65 to 2.07 Å [distorted VO₅ square pyramid]. V2 has 6 O at 1.75 to 2.07 Å [VO₆ octahedron, uneven bonds, angles 78 to 102°]. O1 has 2 V at 1.75 Å (180° apart). O2 has 2 V at 1.81 and 1.82 Å (147° apart). O3 and O4 have 2 V (1 at 1.65 and 1 at 2.03 Å) (178° apart). O5 and O7 have 3 V at 1.93 to 2.07 Å. O6 has 3 V (2 at 1.86 and 1 at 2.07 Å). The shortest V–V distance is 3.05 Å.", "The strongest bonds, judged by their lengths, form layers, and the shortest contact between those is O–O at 4.48 Å.", "DFT ends in this structure from a learned potential's guess, which lay near the starting structure.", "Formation energy: −2.209 eV per atom, from bcc V (space group Im-3m) and O₂ molecules.", "Magnetism: undecided, since the lowest states are too close to rank with confidence. One has opposed spins and no net moment, and the results here are for another, which is ferromagnetic, with a net moment of 4.00 μB per formula unit (μ₀M = 0.173 T). The pairs that O bridges at over 140° are V–O–V at 3.48 to 3.68 Å (142 to 180°). The moments within atomic spheres, whose radii are about 0.4 of each atom's shortest bond and so grow with it, are V1 0.38, V2 0.81, V3 0.39, O1 −0.13, O2 −0.07, O3 −0.04, O4 −0.04, O6 −0.06 μB.", "This is the lowest state found from 61 collinear starts. On one structure close to the final one, rougher runs with fewer k-points give the states these energies in meV per magnetic atom, by the share of pairs that are opposed: parallel, 0; none of V2–V2 at 3.05 Å, none of V1–V3 at 3.06 Å, none of V1–V1 at 3.65 Å, none of V3–V3 at 3.65 Å, none of V1–V2 at 3.68 Å and all of V1–V1 at 5.29 Å, 0.0; none of V2–V2 at 3.05 Å, none of V1–V3 at 3.06 Å, none of V1–V1 at 3.65 Å, none of V3–V3 at 3.65 Å, half of V1–V2 at 3.68 Å and all of V1–V1 at 5.29 Å, +3.5. With each relaxed and with the full k-points, the best other state lies within 0.1 meV per magnetic atom of it. The list leaves out further states, from +8.3 up. The atoms that count as magnetic here are 1/3 of the V.", "Parallel spins gain 42 meV per magnetic atom in another structure, to which an opposed order led, and the comparison allows for that.", "Band gap (RPBE): none, so it is a metal. The density of states at the Fermi level, averaged over about 0.1 eV, is 0.41 per eV per atom. Its spin polarisation is 99%, in favour of the majority spin. It is a half-metal: the minority spin has a gap of 2.33 eV, with the Fermi level 2.24 eV above the gap's lower edge."]}, "run_times": {"this_calculation": ["RPBE single point, 20 runs (19 atoms): from 12 s (80 k-points, light settings) to 48 s (80 k-points, spin-polarised, light settings) on 4 vCPUs, summing to 9.2 min.", "RPBE single point, 33 runs (spin-polarised): from 5 s (38 atoms, 40 k-points, light settings) to 32 s (19 atoms, 432 k-points) on 16 vCPUs, summing to 6.3 min.", "RPBE relaxation, 8 runs (spin-polarised): from 31 s (19 atoms, 180 k-points, 8 steps) to 6.0 min (19 atoms, 432 k-points, 27 steps) on 16 vCPUs (AMD EPYC), summing to 15 min.", "RPBE single point, 17 runs (19 atoms, spin-polarised, light settings): from 23 s to 6.0 min (both of those: 80 k-points) on 4 vCPUs, summing to 35 min.", "RPBE single point, 6 runs (spin-polarised, light settings): from 10 s (38 atoms, 40 k-points) to 64 s (19 atoms, 96 k-points) on 16 vCPUs (AMD EPYC), summing to 4.8 min.", "RPBE single point with band energies, 2 runs (19 atoms, 432 k-points, spin-polarised): 36 s (bands at 13 k-points) and 70 s (bands at 239 k-points) on 16 vCPUs (AMD EPYC).", "Together these used 10 vCPU-hours."]}}